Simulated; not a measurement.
{"material": "amorphous Al₅₁B₃₂Zr₁₇ oxide", "family": "silicate glasses and oxynitrides", "design": {"base": "Al", "second": "Zr", "second_percent": 17, "third": "B", "third_percent": 32, "fourth": null, "fourth_percent": 0, "nitrogen": 0}, "nominal_atomic_percent": {"Al": 19.73, "B": 12.38, "O": 61.32, "Zr": 6.58}, "method": "One cell of this glass, which learned potentials quenched from the melt and DFT then relaxed. One cell's values scatter about the glass's. Springs kept the hot anions from pairing. So fast a quench leaves more disorder than a real glass has, and the composition may really crystallise or unmix. VASP then calculated the cells in r²SCAN+rVV10 at one k-point, without spin. A cell counts as relaxed if no force is over 0.15 eV/Å. A learned potential proposes how the ions follow a strain or a field, and directions in which it slides are pinned. That can leave one cell's modulus a fifth too high. The moduli are Voigt's averages, an upper bound. Neighbours are counted within 1.32 times the cation's usual distance to its three nearest anions, and their means are over the cations. The mean bond length averages each kind of bond's median. The formation energy is from the elements' crystals and molecules, whose runs had their own cutoff and k-meshes, with no correction. The electrons' responses are plain r²SCAN's. The spectrum is of independent electrons on a finer mesh, with the empty bands raised by HSE06's shift. Tauc's line is fitted where α is 30,000 to 200,000 per cm, and no gap is given where it ends well below the cells' lowest transitions. The index is at 633 nm, from ε∞ in a finite field, with that spectrum's dispersion.", "check_against_measurements": {"summary": "Against measurements on dense films and bulk glasses of oxides and oxynitrides, this method's mean error, and its root-mean-square error in a change, were: density 1% low and 5% (45 cases); Young's modulus 18% low and 21% (29 cases); index 1% high and 3% (34 cases); dielectric constant κ 3% low and 37% (76 cases); Tauc gap 13% low and 23% (31 cases, and 1 with no value). Over amorphous materials of all sorts, they were 1% high and 2% for 50 bond lengths, and 1% high and 13% for 53 coordination numbers. No formation energy or thermal conductivity was compared.", "properties": {"density": {"bar": "met", "least_change_taken_as_resolved": "12%"}, "Young's modulus": {"bar": "missed, with an error in a change of 21% (23% among films), against a bar of 11% and 64% for predicting no change", "least_change_taken_as_resolved": "26%"}, "refractive index": {"bar": "missed, with an error in a change of 4.1% among films, against a bar of 3.5% and 19% for predicting no change", "least_change_taken_as_resolved": "7%"}, "dielectric constant κ": {"bar": "missed, with an error in a change of 37% (45% among films), against a bar of 15% and 90% for predicting no change", "least_change_taken_as_resolved": "45%"}, "Tauc gap": {"bar": "missed, with an error in a change of 23%, against a bar of 9% and 39% for predicting no change", "least_change_taken_as_resolved": "26%"}, "mean bond length": {"bar": "missed, with an error in a change of 2.7% among films, against a bar of 2% and 22% for predicting no change", "least_change_taken_as_resolved": "4%"}, "mean coordination number": {"bar": "missed, with an error in a change of 13% (15% among films), against a bar of 10% and 69% for predicting no change", "least_change_taken_as_resolved": "17%"}}}, "atoms_in_the_cell": {"Al": 20, "B": 12, "O": 62, "Zr": 7}, "density_g_per_cm3": 3.371, "youngs_modulus_gpa": 124.744, "mean_coordination": 4.487, "mean_bond_length_angstrom": 1.804, "formation_energy_ev_per_atom": -3.097, "static_dielectric_constant": 8.927, "refractive_index": 1.738, "tauc_gap_ev": 5.584, "bulk_modulus_gpa": 105.62, "shear_modulus_gpa": 47.862, "electronic_dielectric_constant": 2.965, "hse06_gap_between_levels_at_gamma_ev": 5.679, "failures": [], "structure_from_the_learned_potential": {"cubic_cell_side_angstrom": 10.44, "positions_angstrom": {"Al": [[8.3, 7.782, 2.515], [7.73, 2.538, 3.515], [0.646, 6.086, 9.076], [8.615, 2.726, 0.425], [0.316, 2.83, 8.26], [2.311, 3.918, 10.185], [8.432, 0.015, 5.851], [3.654, 4.615, 1.918], [9.402, 0.408, 8.676], [4.854, 7.511, 1.84], [0.367, 1.076, 4.816], [3.325, 0.838, 4.448], [8.779, 2.636, 6.18], [10.309, 8.326, 4.375], [1.327, 3.013, 2.908], [6.472, 4.464, 5.942], [5.518, 6.325, 4.105], [8.42, 6.051, 0.222], [4.756, 8.823, 6.207], [8.769, 5.361, 7.611]], "B": [[2.286, 6.855, 0.626], [6.232, 3.568, 1.254], [5.326, 1.011, 9.743], [9.62, 4.864, 1.949], [8.031, 8.897, 10.214], [1.825, 3.622, 5.81], [7.064, 9.37, 8.042], [1.315, 9.828, 9.871], [8.211, 6.688, 5.298], [2.799, 2.406, 8.14], [5.617, 6.41, 9.873], [4.152, 3.595, 4.42]], "O": [[10.016, 9.83, 5.245], [1.124, 7.063, 10.431], [9.48, 2.03, 9.494], [1.727, 1.779, 8.902], [9.065, 1.591, 4.721], [1.164, 2.878, 4.825], [10.118, 8.693, 2.667], [8.622, 1.856, 1.954], [8.962, 6.555, 6.393], [10.113, 1.327, 7.141], [2.635, 9.722, 9.56], [3.075, 0.743, 2.76], [4.575, 7.302, 5.344], [4.7, 9.193, 2.374], [1.344, 7.583, 4.785], [0.011, 4.25, 2.779], [8.976, 6.094, 2.013], [0.911, 4.323, 9.245], [4.395, 6.043, 2.718], [7.136, 4.784, 7.609], [4.615, 10.273, 5.16], [7.176, 9.429, 5.175], [6.811, 3.7, 2.446], [4.95, 3.919, 0.895], [4.123, 2.347, 5.026], [5.276, 7.44, 0.182], [8.234, 7.844, 0.612], [6.905, 3.058, 0.108], [2.946, 7.832, 1.323], [3.142, 8.786, 6.95], [0.568, 1.281, 3.004], [0.452, 9.819, 8.791], [6.951, 6.109, 5.205], [7.887, 9.644, 2.409], [3.253, 3.731, 3.4], [1.363, 6.648, 7.636], [7.489, 1.472, 6.631], [1.886, 3.051, 7.076], [8.765, 10.065, 10.285], [6.779, 5.646, 10.13], [5.099, 4.558, 4.727], [6.428, 1.396, 3.878], [5.413, 3.34, 6.968], [2.192, 3.273, 1.337], [5.898, 1.531, 8.748], [3.581, 1.308, 7.541], [1.937, 0.449, 5.449], [9.309, 6.116, 9.101], [8.304, 9.82, 7.606], [6.452, 7.442, 2.918], [7.069, 8.752, 9.248], [2.832, 5.545, 0.567], [2.358, 4.832, 5.598], [3.543, 3.328, 8.987], [1.027, 10.136, 0.724], [7.746, 3.602, 5.064], [4.841, 5.832, 8.894], [9.232, 4.35, 0.685], [5.871, 9.564, 7.386], [8.765, 7.405, 4.272], [4.802, 0.545, 0.335], [9.601, 3.829, 7.232]], "Zr": [[5.659, 4.012, 8.944], [9.737, 0.062, 1.879], [5.506, 1.409, 6.509], [6.274, 9.925, 3.517], [2.472, 6.796, 6.084], [3.196, 9.964, 1.25], [2.05, 10.381, 7.467]]}}, "structure_relaxed_by_dft": {"cubic_cell_side_angstrom": 10.425, "positions_angstrom": {"Al": [[8.286, 7.772, 2.51], [7.715, 2.53, 3.519], [0.647, 6.084, 9.067], [8.6, 2.715, 0.423], [0.322, 2.824, 8.258], [2.318, 3.906, 10.165], [8.421, 0.007, 5.838], [3.634, 4.613, 1.915], [9.392, 0.399, 8.66], [4.829, 7.509, 1.84], [0.369, 1.073, 4.804], [3.323, 0.839, 4.439], [8.78, 2.626, 6.174], [10.302, 8.308, 4.363], [1.345, 3.009, 2.908], [6.467, 4.455, 5.929], [5.506, 6.314, 4.096], [8.405, 6.039, 0.223], [4.743, 8.808, 6.202], [8.767, 5.353, 7.599]], "B": [[2.277, 6.86, 0.625], [6.209, 3.563, 1.258], [5.33, 1.017, 9.737], [9.617, 4.862, 1.952], [8.009, 8.885, 10.199], [1.818, 3.605, 5.81], [7.049, 9.36, 8.023], [1.324, 9.791, 9.853], [8.196, 6.682, 5.289], [2.804, 2.393, 8.131], [5.604, 6.418, 9.852], [4.128, 3.6, 4.423]], "O": [[10.009, 9.805, 5.24], [1.116, 7.081, 10.409], [9.47, 2.024, 9.481], [1.734, 1.777, 8.915], [9.05, 1.572, 4.713], [1.15, 2.872, 4.822], [10.109, 8.679, 2.655], [8.599, 1.853, 1.957], [8.947, 6.551, 6.387], [10.109, 1.322, 7.131], [2.647, 9.69, 9.541], [3.074, 0.776, 2.75], [4.573, 7.293, 5.335], [4.683, 9.188, 2.385], [1.353, 7.555, 4.756], [0.036, 4.252, 2.772], [8.963, 6.09, 2.013], [0.914, 4.321, 9.234], [4.379, 6.037, 2.713], [7.134, 4.777, 7.598], [4.601, 10.251, 5.15], [7.163, 9.401, 5.171], [6.785, 3.685, 2.456], [4.932, 3.925, 0.892], [4.104, 2.346, 5.022], [5.256, 7.444, 0.182], [8.221, 7.831, 0.61], [6.89, 3.051, 0.108], [2.941, 7.829, 1.336], [3.129, 8.766, 6.936], [0.569, 1.28, 2.996], [0.452, 9.792, 8.772], [6.942, 6.094, 5.187], [7.878, 9.639, 2.406], [3.223, 3.74, 3.402], [1.344, 6.631, 7.613], [7.494, 1.465, 6.634], [1.877, 3.026, 7.072], [8.74, 10.057, 10.267], [6.762, 5.641, 10.119], [5.085, 4.556, 4.726], [6.414, 1.395, 3.929], [5.413, 3.33, 6.953], [2.192, 3.264, 1.33], [5.902, 1.518, 8.731], [3.588, 1.295, 7.526], [1.935, 0.446, 5.433], [9.297, 6.103, 9.093], [8.297, 9.796, 7.593], [6.437, 7.434, 2.908], [7.044, 8.739, 9.23], [2.814, 5.544, 0.563], [2.382, 4.807, 5.607], [3.552, 3.328, 8.968], [1.028, 10.125, 0.717], [7.75, 3.597, 5.056], [4.839, 5.84, 8.855], [9.202, 4.341, 0.69], [5.856, 9.567, 7.368], [8.755, 7.398, 4.26], [4.802, 0.583, 0.357], [9.594, 3.82, 7.226]], "Zr": [[5.656, 4.012, 8.927], [9.735, 0.061, 1.868], [5.506, 1.399, 6.479], [6.264, 9.908, 3.514], [2.477, 6.779, 6.073], [3.195, 9.969, 1.248], [2.04, 10.366, 7.452]]}}, "run_times": ["melt and quench on the learned potential PET-MAD-S 1.6 (with VASP's single points, to correct its pressure), 6 runs (98 to 101 atoms): 5,111 to 5,796 s each on 4 vCPUs (AMD EPYC).", "r²SCAN+rVV10 relaxation in VASP, 6 runs (98 to 101 atoms): 185 to 480 s each on 16 vCPUs (AMD EPYC, Intel Xeon).", "r²SCAN response to a field in VASP, 4 runs (98 to 101 atoms): 895 to 1,397 s each on 16 vCPUs (AMD EPYC).", "r²SCAN+rVV10 force constants in VASP, 4 runs (98 to 101 atoms): 408 to 605 s each on 16 vCPUs (AMD EPYC).", "r²SCAN+rVV10 elastic constants in VASP, 6 runs (98 to 101 atoms): 699 to 1,304 s each on 16 vCPUs (AMD EPYC).", "HSE06 levels in VASP, 4 runs (98 to 101 atoms): 100 to 152 s each on 16 vCPUs (AMD EPYC, Intel Xeon).", "r²SCAN optical spectrum in VASP, 4 runs (98 to 101 atoms): 327 to 474 s each on 16 vCPUs (AMD EPYC, Intel Xeon)."]}